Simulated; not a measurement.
{"formula": "CdSiP2", "space_group": "I-42d", "property": "core-level binding energy in X-ray photoemission", "of": {"line": "Si 2p3/2"}, "method": {"name": "HSE06 without the valence electrons' spin–orbit coupling, with a core electron taken out of one atom in a supercell of 64 atoms, and the valence electrons relaxed (ΔSCF)", "program": "dft", "known_error": "In our tests without moments, this calculation in HSE06 missed 25 measured lines of B to Ti by 0.45 eV on average, mostly on the low side."}, "notes": ["The hole leaves the supercell charged. The DFT code adds 0.19 eV for its periodic images, with the electrons' permittivity of 9.4 to 9.7 that it gives in r²SCAN.", "Counted from the valence band's top, an energy tells as much of that top as of the atom's charge, and a spectrum that is counted from the Fermi level would lie higher.", "The energies are the calculation's own, with no measured line to set their scale. In the supercell, the DFT code's search for a lower state of the electrons was off. Satellites, vibrations and surfaces are left out.", "The remaining notes are on the crystal's structure and ground state.", "The gap in r²SCAN is typically 20 to 30% too narrow, by our tests."], "structure": {"cell": {"a": 5.694, "c": 10.482}, "sites": [["Cd", "4a", 0, 0, 0], ["Si", "4b", 0, 0, 0.5], ["P", "8d", 0.2962, 0.25, 0.125]], "relaxed_in": "r²SCAN", "starting_structure": "a calculated one from the Open Quantum Materials Database"}, "values": {"binding_energy_from_the_valence_band_top_eV": 99.67, "counted_from": "the valence band's top"}, "ground_state": {"method": "r²SCAN", "program": "dft", "energy_above_hull_meV_per_atom": 0, "magnetic_order": "none"}, "notes_on_the_results": {"notes": ["The same calculation in plain r²SCAN gives 101.58 eV. Part of that difference is the core's own, and alike in all of the element's crystals."]}, "run_times": {"this_property": ["HSE06 single point (8 atoms, 72 k-points): 16 s on 16 vCPUs (AMD EPYC).", "r²SCAN DFPT permittivity and Born charges with their ground state (8 atoms, 5×5×5 k-mesh, 5×5×5 k-mesh for the density and further k-points of its own for the field's response): 12 s on 16 vCPUs (AMD EPYC).", "pydefect, image-charge correction: 1 s on 4 vCPUs (AMD EPYC).", "HSE06 ΔSCF core-level binding energy from a ground state and a spin-polarised core-hole run (64 atoms, 9 k-points): 28 min on 32 vCPUs (AMD EPYC).", "r²SCAN single point (8 atoms, 72 k-points): 4 s on 4 vCPUs (AMD EPYC).", "r²SCAN ΔSCF core-level binding energy from a ground state and a spin-polarised core-hole run (64 atoms, 9 k-points): 56 s on 16 vCPUs (AMD EPYC).", "Together these used 15 vCPU-hours."]}}